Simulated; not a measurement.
{"formula": "AuInSn2", "space_group": "Cmcm", "property": "optical response and colour of a metal", "method": {"name": "r²SCAN", "program": "dft", "known_error": "In our tests on 21 metals, its reflectance near 633 nm missed the measured one by 4 percentage points in the median, but by 19 to 28 in copper, TiN and AuAl₂, and in an earlier test by 38 in VN."}, "notes": ["The spectrum is that of independent particles, without local fields or spin–orbit coupling. The free electrons' damping isn't calculated, but taken as 0.1 eV. The transitions between bands are smeared by 0.1 eV, and their lifetimes, which would smooth peaks and dips, are left out.", "A reflectance is a flat surface's at normal incidence, and the colour is that of its mirror reflection in daylight. They and ε are means over polarisations. The film is free-standing and has that mean ε, and the sunlight is AM1.5G. The sphere is far smaller than the wavelength, and a value for a range is a mean over photon energy.", "r²SCAN puts the filled d bands of Au too high, so any transitions from them begin too low, in a true metal by some tenths of an eV.", "The lowest plasmon is taken as the first energy at which ε₁ rises through zero with an ε₂ under 2, or under 5 if that zero is sharp. The strongest peak of energy loss can lie far higher. Over 8 eV ε₁ often grazes zero, so the plasmon can be many eV wide, and another zero could have counted. Its energy hasn't been tested against measurement.", "The remaining notes are on the crystal's structure and ground state.", "r²SCAN puts grey tin, the reference for Sn, about 0.1 eV per atom too far below white tin, the metal (against the real difference in Mehl et al., arXiv:2010.07168). So a metal's formation energy can be about 0.1 eV too high for each Sn atom, as our fit to measured intermetallics also finds, with a wide scatter. That changes its energy above the hull only where elemental Sn is a competing phase."], "values": {"unscreened_plasma_energy_of_free_electrons_eV": 6.42, "least_unscreened_plasma_energy_over_polarisations_eV": 4.88, "polarisation_of_plasmon_and_onset": "along c", "lowest_plasmon_eV": 12.18, "interband_onset_eV": null, "reflectance_percent": {"450 nm": 79, "550 nm": 79, "633 nm": 79, "650 nm": 79}, "permittivity_at_633_nm": {"ε1": -28, "ε2": 27}, "interband_ε2": {"0.5 eV": 114, "0.75 eV": 87, "1 eV": 80, "1.25 eV": 57, "1.5 eV": 44, "2 eV": 25, "3 eV": 9.0, "5 eV": 2.7}, "plasmonic_quality_−ε1/ε2_at_633_nm": 1.0, "colour_CIELAB": {"L*": 91, "a*": 0, "b*": 0, "C*": 0}, "sunlight_absorbed_by_an_opaque_piece_percent": 21, "daylight_through_a_10_nm_film_percent": 14, "width_of_hyperbolic_range_eV": 0.0, "absorption_of_a_small_sphere_in_water_um2_per_um3": {"400 to 700 nm": 7.4, "700 to 1350 nm": 2.0}, "mean_interband_ε2_from_800_to_2500_nm": 73}, "structure": {"cell": {"a": 4.226, "b": 13.094, "c": 7.319}, "sites": [["Au", "4c", 0, 0.1824, 0.25], ["In", "4c", 0, 0.9681, 0.25], ["Sn", "8f", 0, 0.3525, 0.4989]], "relaxed_in": "r²SCAN", "starting_structure": "a calculated one from the Alexandria database"}, "ground_state": {"method": "r²SCAN", "program": "dft", "energy_above_hull_meV_per_atom": 108, "magnetic_order": "none"}, "notes_on_the_results": {"notes": ["The free electrons' plasma energy is 6.42 eV (7.0 along a, 4.9 along b and 7.1 along c). The plasmon is given for light polarised along c, where the crystal conducts best. With the transitions between bands, the lowest plasmon lies at 12.18 eV, where that polarisation's ε₁ rises through zero and ε₂, with the free electrons' part, is 0.61.", "For light polarised along c, the ε₂ of the transitions between bands is already over 1 at 0.3 eV, the lowest energy that is looked at, so no onset is given. A clear window, in which it stays under 1 just above the plasmon, is looked for only where the plasmon lies under 5 eV.", "At 633 nm, by axis, ε is −31 + 23i along a, −18 + 34i along b and −34 + 25i along c. Depending on the polarisation, it reflects 82% along a, 72% along b and 83% along c, a contrast of 11 points.", "The absorption of a small sphere of it in water has no strong, clear peak between 0.5 and 5 eV, but rises to 158 μm² per μm³ by 5 eV. The sphere's plasmon needs ε₁ near −3.5 and a small ε₂."]}, "run_times": {"this_property": ["r²SCAN single point with independent-particle optics (8 atoms, 300 k-points, 119 bands, k·p interpolation between the k-points): 1.9 min on 4 vCPUs (AMD EPYC)."]}}